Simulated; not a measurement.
{"formula": "ZnInGa2", "space_group": "P4/mmm", "property": "optical response and colour of a metal", "method": {"name": "r²SCAN", "program": "dft", "known_error": "In our tests on 21 metals, its reflectance near 633 nm missed the measured one by 4 percentage points in the median, but by 19 to 28 in copper, TiN and AuAl₂, and in an earlier test by 38 in VN."}, "notes": ["The spectrum is that of independent particles, without local fields or spin–orbit coupling. The free electrons' damping isn't calculated, but taken as 0.1 eV. The transitions between bands are smeared by 0.1 eV, and their lifetimes, which would smooth peaks and dips, are left out.", "A reflectance is a flat surface's at normal incidence, and the colour is that of its mirror reflection in daylight. They and ε are means over polarisations. The film is free-standing and has that mean ε, and the sunlight is AM1.5G. The sphere is far smaller than the wavelength, and a value for a range is a mean over photon energy.", "The lowest plasmon is taken as the first energy at which ε₁ rises through zero with an ε₂ under 2, or under 5 if that zero is sharp. The strongest peak of energy loss can lie far higher. Over 8 eV ε₁ often grazes zero, so the plasmon can be many eV wide, and another zero could have counted. Its energy hasn't been tested against measurement."], "caution": "The crystal's structure or ground state is in some doubt; see the notes after the results.", "values": {"unscreened_plasma_energy_of_free_electrons_eV": 10.2, "least_unscreened_plasma_energy_over_polarisations_eV": 9.5, "polarisation_of_plasmon_and_onset": "none, as they are those of the mean ε", "lowest_plasmon_eV": 12.52, "interband_onset_eV": null, "reflectance_percent": {"450 nm": 92, "550 nm": 92, "633 nm": 91, "650 nm": 91}, "permittivity_at_633_nm": {"ε1": -54, "ε2": 20}, "interband_ε2": {"0.5 eV": 197, "0.75 eV": 96, "1 eV": 85, "1.25 eV": 68, "1.5 eV": 45, "2 eV": 17, "3 eV": 4.5, "5 eV": 0.99}, "plasmonic_quality_−ε1/ε2_at_633_nm": 2.7, "colour_CIELAB": {"L*": 97, "a*": 0, "b*": 0, "C*": 0}, "sunlight_absorbed_by_an_opaque_piece_percent": 9, "daylight_through_a_10_nm_film_percent": 10, "width_of_hyperbolic_range_eV": 0.0, "absorption_of_a_small_sphere_in_water_um2_per_um3": {"400 to 700 nm": 2.4, "700 to 1350 nm": 0.78}, "mean_interband_ε2_from_800_to_2500_nm": 90}, "structure": {"cell": {"a": 3.03, "c": 8.349}, "sites": [["Zn", "1a", 0, 0, 0], ["In", "1b", 0, 0, 0.5], ["Ga", "2h", 0.5, 0.5, 0.2139]], "relaxed_in": "r²SCAN", "starting_structure": "a calculated one from the Alexandria database"}, "ground_state": {"method": "r²SCAN", "program": "dft", "energy_above_hull_meV_per_atom": 128, "magnetic_order": "none"}, "notes_on_the_results": {"notes": ["The free electrons' plasma energy is 10.20 eV (10.5 across c and 9.5 along c). With the transitions between bands, the lowest plasmon lies at 12.52 eV, where the mean ε₁ rises through zero and ε₂, with the free electrons' part, is 0.23.", "Up to 8 eV, the mean ε₂ of the transitions between bands has a local peak of 198 at 0.5 eV. It is already over 1 at 0.3 eV, the lowest energy that is looked at, so no onset is given. A clear window, in which it stays under 1 just above the plasmon, is looked for only where the plasmon lies under 5 eV.", "The absorption of a small sphere of it in water has no strong, clear peak between 0.5 and 5 eV, but rises to 35 μm² per μm³ by 5 eV. The sphere's plasmon needs ε₁ near −3.5 and a small ε₂.", "The remaining notes are on the crystal's structure and ground state.", "The crystal's relaxation moved far from the starting structure."]}, "run_times": {"this_property": ["r²SCAN single point with independent-particle optics (4 atoms, 768 k-points, 192-point k-mesh for the optics, 50 bands, k·p interpolation between the k-points): 55 s on 4 vCPUs (Intel Xeon)."]}}